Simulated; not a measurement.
{"formula": "Zr3TiZn8", "space_group": "P3m1", "property": "orbital make-up of the electronic states", "method": {"name": "r²SCAN, with Löwdin's projections of the states", "program": "our DFT code", "known_error": "In our tests on 61 crystals, our DFT code and VASP agreed within 0.05 eV on a centre and 1 point on a share nine times in ten, but another choice of orbitals often changes a share by 10 to 60% of itself, and typically moves a centre by 0.1 eV, or by 0.3 for an early metal's d and 0.7 for a metal's p."}, "notes": ["Our DFT code projects the states on free atoms' orbitals, made orthogonal by Löwdin's method, and our own script averages over energy, so counts and shares are approximate.", "A shell's centre is the mean energy of the middle 80% of its filled states, over all its element's atoms, and its marks are the means around their 10% and 90% points. Its count includes its share of the bonds, so a formally empty shell has one too.", "In our tests against measurement (in arXiv:1505.05245 and arXiv:2007.11150), r²SCAN put the d states of Zn and Cd 1.6 to 3.2 eV too high.", "Energies are from the Fermi level, and states are counted down to −17 eV. A shell may have gaps between its marks, so its centre is a mean and needn't be a level. Weight in a distant band can pull a mark far out, and the centre too.", "Densities of states are of both spins, and are converged to about 5%, except beside narrow peaks and in dips. Those at the Fermi level are averaged over about 0.1 eV, so beside a steep edge they take in its tail.", "The rest of the states lies in shells that aren't named, such as most elements' outer s, or in no orbital, as between the atoms. Most metals' empty p shells aren't projected on, so their neighbours' counts and shares take in part of that weight.", "The remaining notes are on the crystal's structure and ground state.", "r²SCAN can give a metal moments that are too large, or that the real one lacks, and can choose the wrong order."], "caution": "The crystal's structure or ground state is in some doubt; see the notes after the results.", "values": {"filled_shells": {"Zr 4d": {"electrons_per_atom": 3.6, "centre_eV": -1.66, "lower_mark_eV": -5.4, "upper_mark_eV": -0.4}, "Ti 3d": {"electrons_per_atom": 3.1, "centre_eV": -1.15, "lower_mark_eV": -3.8, "upper_mark_eV": -0.3}, "Zn 3d": {"electrons_per_atom": 9.9, "centre_eV": -7.4, "lower_mark_eV": -8.0, "upper_mark_eV": -6.9}}, "states_at_the_fermi_level_per_eV_per_atom": 0.47, "mean_states_per_eV_per_atom_in_ranges_from_the_fermi_level": {"−1.5 to 0 eV": 0.69, "−0.3 to 0 eV": 0.44, "0 to 0.3 eV": 0.43, "0 to 1.5 eV": 0.47}, "shares_at_the_fermi_level_percent": {"Zr 4d": 50, "Ti 3d": 16, "Zn 3d": 2, "the rest": 32}, "states_at_the_fermi_level_per_eV_per_atom_of_its_element": {"Zr 4d": 0.94, "Ti 3d": 0.9, "Zn 3d": 0.015}}, "structure": {"cell": {"a": 5.179, "c": 8.34}, "sites": [["Zr", "1a", 0, 0, 0], ["Zr", "1a", 0, 0, 0.3718], ["Zr", "1b", "1/3", "2/3", 0.5094], ["Ti", "1b", "1/3", "2/3", 0.8724], ["Zn", "1c", "2/3", "1/3", 0.44], ["Zn", "1c", "2/3", "1/3", 0.939], ["Zn", "3d", 0.4952, 0.5048, 0.1868], ["Zn", "3d", 0.8374, 0.1626, 0.6908]], "relaxed_in": "r²SCAN", "starting_structure": "a calculated one from the Alexandria database"}, "ground_state": {"method": "r²SCAN", "program": "our DFT code", "energy_above_hull_meV_per_atom": 8, "magnetic_order": "ferromagnetic"}, "notes_on_the_results": {"notes": ["Within 1.5 eV of the Fermi level the density of states, per eV and atom and averaged over about 0.1 eV, is highest (1.00) at −0.80 eV. It stays above half of that from −1.68 to −0.38 eV, which reaches beyond those 1.5 eV. Within 1.5 eV of the Fermi level it is lowest (0.32) at +1.20 eV.", "The remaining notes are on the crystal's structure and ground state.", "Another structure of this formula, one from the Materials Project in space group R3m, lies 6 meV per atom below the crystal."]}, "run_times": {"this_property": ["Our DFT code, r²SCAN single point with density of states (12 atoms, 320 k-points, 1,800-point k-mesh for the density of states, spin-polarised): 95 s on 16 vCPUs (AMD EPYC)."]}}